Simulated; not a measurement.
{"formula": "Bi2CuF11", "space_group": "P-1", "property": "electric field gradients and quadrupole couplings", "method": {"name": "r²SCAN+U (U = 3 eV on Cu)", "program": "dft", "known_error": "In our tests on 74 crystals, none a known magnet or with a U, 83 quadrupole couplings lay typically 10% from the measured ones, but small ones can be far off, and in four salts with nearly degenerate d orbitals Fe's Mössbauer splittings were mostly 1.6 to 3 times too large."}, "notes": ["The gradients are for atoms at rest. Vzz is the tensor's principal value of largest size. A coupling is the size of eQVzz/h, for the isotope's tabulated quadrupole moment Q (Stone, IAEA, INDC(NDS)-0833, 2021, and for Bi arXiv:2503.19488). A site's number counts its element's sites in the structure's order. The gradients are calculated with harder PAW data than usual, which can change the gradients at elements other than Bi by about a tenth.", "Spin–orbit coupling is left out, which can move the gradients at and beside Bi. In our tests it moved some heavy elements' by next to nothing, and Bi's in Bi₂Se₃ by over half.", "The gradients are those of the magnetic state, whose order, uneven filling of the orbitals or slight distortion can give a site a gradient or an asymmetry that the structure's symmetry forbids. Where it makes a site's atoms differ, the largest is given. An NQR line leaves out the hyperfine field of that order, which would split it.", "The remaining notes are on the crystal's structure and ground state.", "In our tests on five chlorides and bromides, the gap in r²SCAN with a U was up to 1.5 eV too narrow. We have tested no fluoride, whose gap may be several eV too narrow.", "r²SCAN+U can choose the wrong magnetic order, or give one to a crystal that really has none.", "Where Cu is beyond divalent, the gap and the moments can be false: r²SCAN with a U gave both to LaCuO₃, whose films are paramagnetic metals (Wang et al., arXiv:2504.07369, 2025).", "With a U, an order of the d orbitals can distort a crystal far more than it really does."], "caution": "The crystal's structure or ground state is in some doubt; see the notes after the results.", "values": {"sites": {"Bi1": {"Vzz_1e21_V_per_m2": -33.4, "asymmetry": 0.63, "Vzz_axis": "towards a neighbouring F", "isotope": "209Bi", "quadrupole_coupling_size_MHz": 341, "highest_NQR_line_MHz": 54.9}, "Bi2": {"Vzz_1e21_V_per_m2": 25.6, "asymmetry": 0.56, "Vzz_axis": "towards a neighbouring F", "isotope": "209Bi", "quadrupole_coupling_size_MHz": 261, "highest_NQR_line_MHz": 42.4}, "Cu": {"Vzz_1e21_V_per_m2": -22.8, "asymmetry": 0.68, "isotope": "63Cu", "quadrupole_coupling_size_MHz": 121, "highest_NQR_line_MHz": 65.2}, "F1": {"Vzz_1e21_V_per_m2": 21.0, "asymmetry": 0.07}, "F2": {"Vzz_1e21_V_per_m2": 20.8, "asymmetry": 0.09}, "F3": {"Vzz_1e21_V_per_m2": 19.8, "asymmetry": 0.13}, "F4": {"Vzz_1e21_V_per_m2": 19.8, "asymmetry": 0.05}, "F5": {"Vzz_1e21_V_per_m2": 17.6, "asymmetry": 0.06}, "F6": {"Vzz_1e21_V_per_m2": 18.6, "asymmetry": 0.12}, "F7": {"Vzz_1e21_V_per_m2": 22.6, "asymmetry": 0.14}, "F8": {"Vzz_1e21_V_per_m2": 20.9, "asymmetry": 0.1}, "F9": {"Vzz_1e21_V_per_m2": 15.5, "asymmetry": 0.34}, "F10": {"Vzz_1e21_V_per_m2": 18.4, "asymmetry": 0.04}, "F11": {"Vzz_1e21_V_per_m2": 19.0, "asymmetry": 0.14}, "F12": {"Vzz_1e21_V_per_m2": 19.1, "asymmetry": 0.15}}}, "structure": {"cell": {"a": 7.72, "b": 7.992, "c": 8.294, "alpha": 105.88, "beta": 105.95, "gamma": 114.71}, "sites": [["Bi", "2i", 0.0952, 0.3807, 0.6927], ["Bi", "2i", 0.3111, 0.0998, 0.2012], ["Cu", "2i", 0.4177, 0.6644, 0.2513], ["F", "1a", 0, 0, 0], ["F", "1g", 0, 0.5, 0.5], ["F", "2i", 0.0244, 0.8602, 0.5558], ["F", "2i", 0.0725, 0.8692, 0.2283], ["F", "2i", 0.1908, 0.6294, 0.3104], ["F", "2i", 0.2311, 0.5649, 0.9913], ["F", "2i", 0.2932, 0.9583, 0.9552], ["F", "2i", 0.2952, 0.352, 0.2196], ["F", "2i", 0.3522, 0.3247, 0.7958], ["F", "2i", 0.3811, 0.6732, 0.7395], ["F", "2i", 0.399, 0.246, 0.4852], ["F", "2i", 0.4722, 0.97, 0.293]], "relaxed_in": "r²SCAN+U (U = 3 eV on Cu)", "starting_structure": "a calculated one from the Alexandria database"}, "ground_state": {"method": "r²SCAN+U", "program": "dft", "energy_above_hull_meV_per_atom": 66, "magnetic_order": "antiferromagnetic"}, "notes_on_the_results": {"notes": ["By Löwdin's projections, Bi1's p orbital along the axis of Vzz holds 0.42 electrons, and the two across it 0.42 each on average; Bi2's p orbital along the axis of Vzz holds 0.45 electrons, and the two across it 0.45 each on average. These counts move charge from anions to cations, so they compare only between sites with like neighbours, and to about 0.03 electron. In our tests an imbalance of under 0.2 electron followed the gradient poorly.", "The remaining notes are on the crystal's structure and ground state.", "The crystal's relaxation began in space group Ibam with 28 atoms in the primitive cell, and didn't keep that symmetry.", "The electrons with a U may settle in several states, and this is the lowest that a search found in this cell.", "The ground state's band edges weren't searched for again with spin–orbit coupling, so its gap with that may be too wide."]}, "run_times": {"this_property": ["r²SCAN+U single point with electric field gradients (56 atoms, 80 k-points, spin-polarised, 800 eV cutoff): 7.2 min on 32 vCPUs (AMD EPYC).", "r²SCAN+U single point (56 atoms, 80 k-points, spin-polarised): 8.0 min on 16 vCPUs (AMD EPYC).", "Together these used 6.0 vCPU-hours."]}}